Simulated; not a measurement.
{"formula": "RbAg2F5", "space_group": "C2/c", "property": "a calculation that gave no result", "of": {"calculation": "magnetocrystalline anisotropy", "settings": {"functional": "r2SCAN", "self-consistent": false}}, "method": {"name": "magnetocrystalline anisotropy, for the crystal as relaxed in r²SCAN", "program": "dft"}, "notes": ["The remaining notes are on the crystal's structure and ground state.", "r²SCAN can choose the wrong magnetic order, or give one to a crystal that really has none."], "caution": "The crystal's structure or ground state is in some doubt; see the notes after the results.", "structure": {"cell": {"a": 9.537, "b": 11.48, "c": 6.456, "beta": 126.37}, "sites": [["Rb", "4e", 0, 0.3387, 0.25], ["Ag", "4a", 0, 0, 0], ["Ag", "4c", 0.25, 0.25, 0], ["F", "4e", 0, 0.6777, 0.25], ["F", "8f", 0.163, 0.1316, 0.2305], ["F", "8f", 0.1923, 0.1205, 0.734]], "relaxed_in": "r²SCAN", "starting_structure": "a calculated one, made by putting other elements into a structure from the Materials Project or the Crystallography Open Database and relaxing it with the learned potential PET-OMat"}, "ground_state": {"method": "r²SCAN", "program": "dft", "energy_above_hull_meV_per_atom": 41, "magnetic_order": "antiferromagnetic"}, "notes_on_the_results": {"notes": ["The anisotropy is not settled, since second variation couldn't be solved, and self-consistent runs alone aren't made for an order of so low a symmetry. The finest k-mesh has 75 points, with a smearing of 0.05 eV.", "The remaining notes are on the crystal's structure and ground state.", "The crystal's relaxation moved far from the starting structure.", "The crystal's relaxation began in space group Imma with 16 atoms in the primitive cell, and didn't keep that symmetry.", "Against the structure on which the magnetic orders were first compared, the lowest one's relaxation strains the crystal by up to 5.5% and shifts atoms by up to 0.38 Å.", "Without a U, the gap in r²SCAN of a compound with moments on an open d shell can be several times too narrow."]}, "run_times": {"this_calculation": ["r²SCAN single point with force-theorem magnetic anisotropy, stopped by an error (16 atoms, 75 k-points, spin-polarised): 60 s on 16 vCPUs (Intel Xeon).", "r²SCAN single point (16 atoms, 75 k-points, spin-polarised): 15 s on 16 vCPUs (AMD EPYC).", "pymatgen, Ewald sums of magnetic dipoles: 1 s on 4 vCPUs (AMD EPYC).", "Together these used 20 vCPU-minutes."]}}